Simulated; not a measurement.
{"formula": "AgHg2BSe4", "space_group": "I-4", "property": "shifts of the vibrations at Γ with pressure", "method": {"name": "harmonic modes at Γ, from force constants by displacements in r²SCAN+rVV10, in cells with 1% less and more volume, with the shape and atoms relaxed", "program": "The DFT code, with our own scripts for the modes and their slopes", "known_error": "In our tests on 14 insulators without moments, half of 62 measured slopes, all under 10 cm⁻¹ per GPa, were met within 0.4, and nine in ten within 1.1."}, "notes": ["A Grüneisen parameter is −d ln ν/d ln V, and a slope is that times the frequency over the bulk modulus, both at zero pressure and 0 K.", "Under 50 cm⁻¹ neither a Grüneisen parameter nor a slope counts as a value, since a small error in the forces can change them much.", "In our tests, two codes' Grüneisen parameters differed by up to 0.15 for lines above 170 cm⁻¹, and mostly by up to 0.4 for those from 90 to 150, and none under 90 was compared. For a line near 90 cm⁻¹ that pressure softens fast, they were −5.9 and −4.4.", "Polar modes are taken at their transverse frequencies.", "The values leave out spin–orbit coupling.", "The remaining notes are on the crystal's structure and ground state.", "r²SCAN+rVV10 puts Cu's and Ag's filled d levels too high, so such a compound's gap is typically 0.6 to 1.1 eV too narrow, and can close.", "With spin–orbit coupling a gap in r²SCAN+rVV10 is usually too narrow, so it needn't be nearer the real one than the gap without."], "caution": "Some of these results are doubtful; see the notes after them.", "structure": {"cell": {"a": 5.777, "c": 11.376}, "sites": [["Ag", "2a", 0, 0, 0], ["Hg", "2b", 0, 0, 0.5], ["Hg", "2c", 0, 0.5, 0.25], ["B", "2d", 0, 0.5, 0.75], ["Se", "8g", 0.1994, 0.2916, 0.8583]], "relaxed_in": "r²SCAN+rVV10", "starting_structure": "a calculated one from the Alexandria database"}, "values": {"highest_mode_slope_cm-1_per_GPa": 11.1, "highest_mode_gruneisen_parameter": 1.32, "least_gruneisen_parameter_of_modes_from_50_cm-1": 1.0, "modes": [{"frequency_cm-1": 5, "symmetry": "E", "allowed_in": "Raman and infrared", "gruneisen_parameter": null, "slope_cm-1_per_GPa": null, "kinetic_energy_and_motion": "Hg 69%, Se 19%"}, {"frequency_cm-1": 38, "symmetry": "B", "allowed_in": "Raman and infrared", "gruneisen_parameter": null, "slope_cm-1_per_GPa": null, "kinetic_energy_and_motion": "Hg 41%, Ag 39%, Se 20%"}, {"frequency_cm-1": 44, "symmetry": "B", "allowed_in": "Raman and infrared", "gruneisen_parameter": null, "slope_cm-1_per_GPa": null, "kinetic_energy_and_motion": "Hg 83%"}, {"frequency_cm-1": 59, "symmetry": "E", "allowed_in": "Raman and infrared", "gruneisen_parameter": 1.0, "slope_cm-1_per_GPa": 0.9, "kinetic_energy_and_motion": "Ag 45%, Hg 36%, Se 17%"}, {"frequency_cm-1": 114, "symmetry": "E", "allowed_in": "Raman and infrared", "gruneisen_parameter": 2.5, "slope_cm-1_per_GPa": 4.5, "kinetic_energy_and_motion": "Se 52%, Hg 32%; stretches Hg–Se"}, {"frequency_cm-1": 128, "symmetry": "B", "allowed_in": "Raman and infrared", "gruneisen_parameter": 2.4, "slope_cm-1_per_GPa": 4.8, "kinetic_energy_and_motion": "Se 45%, Ag 36%, Hg 18%; stretches Ag–Se and Hg–Se"}, {"frequency_cm-1": 162, "symmetry": "A", "allowed_in": "Raman", "gruneisen_parameter": 1.6, "slope_cm-1_per_GPa": 4.0, "kinetic_energy_and_motion": "Se 100%; turns BSe₄ groups"}, {"frequency_cm-1": 162, "symmetry": "E", "allowed_in": "Raman and infrared", "gruneisen_parameter": 2.0, "slope_cm-1_per_GPa": 5.0, "kinetic_energy_and_motion": "Se 79%; turns BSe₄ groups"}, {"frequency_cm-1": 174, "symmetry": "A", "allowed_in": "Raman", "gruneisen_parameter": 1.33, "slope_cm-1_per_GPa": 3.6, "kinetic_energy_and_motion": "Se 100%; bends BSe₄ groups"}, {"frequency_cm-1": 187, "symmetry": "B", "allowed_in": "Raman and infrared", "gruneisen_parameter": 1.11, "slope_cm-1_per_GPa": 3.2, "kinetic_energy_and_motion": "Se 94%; bends BSe₄ groups"}, {"frequency_cm-1": 197, "symmetry": "E", "allowed_in": "Raman and infrared", "gruneisen_parameter": 1.24, "slope_cm-1_per_GPa": 3.8, "kinetic_energy_and_motion": "Se 89%; bends BSe₄ groups"}, {"frequency_cm-1": 207, "symmetry": "B", "allowed_in": "Raman and infrared", "gruneisen_parameter": 1.59, "slope_cm-1_per_GPa": 5.1, "kinetic_energy_and_motion": "Se 84%; bends BSe₄ groups"}, {"frequency_cm-1": 230, "symmetry": "A", "allowed_in": "Raman", "gruneisen_parameter": 1.29, "slope_cm-1_per_GPa": 4.6, "kinetic_energy_and_motion": "Se 100%; stretches B–Se symmetrically"}, {"frequency_cm-1": 510, "symmetry": "E", "allowed_in": "Raman and infrared", "gruneisen_parameter": 1.31, "slope_cm-1_per_GPa": 10.4, "kinetic_energy_and_motion": "B 94%; stretches B–Se antisymmetrically"}, {"frequency_cm-1": 542, "symmetry": "B", "allowed_in": "Raman and infrared", "gruneisen_parameter": 1.32, "slope_cm-1_per_GPa": 11.1, "kinetic_energy_and_motion": "B 94%; stretches B–Se antisymmetrically"}], "bulk_modulus_GPa": 64, "percent_change_of_axes_for_1_percent_of_volume": {"a": 0.33, "c": 0.34}}, "ground_state": {"method": "r²SCAN+rVV10", "program": "dft", "energy_above_hull_meV_per_atom": 49, "magnetic_order": "none"}, "notes_on_the_results": {"notes": ["The line at 5 cm⁻¹ would turn imaginary within the range of volume, so its slope holds only close to the relaxed crystal.", "The lowest frequency is too near zero to tell whether the crystal would distort, since for such a vibration a real one under 20 cm⁻¹ can't be told from an imaginary one.", "In its harmonic spectrum, by frozen waves, a mode at Γ or on the zone's boundary is too soft, beside the calculation's noise, to be sure of its frequency or that it's real."]}, "run_times": {"this_property": ["r²SCAN+rVV10 relaxation in a fixed cell, 5 runs (8 atoms, 200 k-points): from 8 s (1 step) to 19 s (3 steps) on 16 vCPUs (AMD EPYC), summing to 63 s.", "r²SCAN+rVV10 finite-difference Γ-point phonons with their ground state, 4 runs (8 atoms): from 3.6 min (200 k-points) to 15 min (800 k-points) on 16 vCPUs (Intel Xeon), summing to 41 min.", "Together these used 11 vCPU-hours."]}}